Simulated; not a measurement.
{"formula": "(H3O)BF4", "space_group": "P-1", "property": "phonon spectrum", "method": {"name": "harmonic phonons by finite displacements in r²SCAN+rVV10", "program": "The DFT code for the forces and phonopy 4.13 for the interpolation, with our own scripts for the force constants and sums", "known_error": "In our tests of r²SCAN on insulators without moments, the highest optical frequency at Γ, without any longitudinal shift, was typically 1.3% from the measured one (91 crystals) and the entropy at 298 K 1.2% (62), with nine in ten within about 6 and 4%, but one soft polar mode was 30% too low."}, "notes": ["The force constants are from frozen waves at 8 distinct wavevectors, on a superlattice that is at least 8 Å across.", "The LO–TO splitting is from Born charges and ε∞ found by perturbation theory with r²SCAN.", "The optical frequencies at Γ are without the shift of the longitudinal modes.", "The sums over the modes are given whether or not the crystal survives to each temperature, and leave out anharmonicity and thermal expansion.", "The low modes, which move whole molecules or free atoms against one another, weren't tested against measurement.", "An instability between the calculated wavevectors could be missed, as could a weak one to a uniform strain.", "The Debye temperature is that of a Debye spectrum with the same mean frequency, and can lie far from the usual one, which rests on the sound waves.", "The dispersion's lines are in the reciprocal axes of the conventional cell, and run from Γ up to the wave that doubles the primitive cell. A point with * is interpolated, which is least sure for the lowest branches, and can make a real mode imaginary. At ζ = 0 the longitudinal modes have their shift for that direction. On a superlattice under 10 Å across, a low mode with * can be off by half or more, as one was in our test of HfVGe. Here the interpolation may well make the lowest modes too soft.", "Wavevectors q are in the reciprocal axes of the conventional cell.", "The remaining notes are on the crystal's structure and ground state.", "In a crystal of molecules, the gap in r²SCAN+rVV10 was typically 35 to 45% narrower than by G₀W₀ in our tests."], "caution": "Some of these results are doubtful; see the notes after them.", "values": {"has_imaginary_modes": false, "highest_frequency_cm-1": 3341, "optical_frequencies_at_gamma_cm-1": [84, 94, 98, 105, 116, 120, 124, 141, 142, 186, 193, 225, 248, 262, 265, 357, 362, 372, 382, 493, 509, 510, 519, 526, 533, 561, 567, 596, 619, 624, 658, 770, 776, 970, 975, 996, 1034, 1038, 1072, 1140, 1166, 1655, 1668, 1694, 1698, 3099, 3112, 3167, 3191, 3268, 3277], "highest_longitudinal_frequency_at_gamma_cm-1": 3341, "frequencies_at_zone_boundary_cm-1": {"q = (1/2, 1/2, 1/2)": [48, 54, 73, 87, 93, 103, 104, 119, 136, 137, 144, 156, 193, 199, 224, 243, 261, 276, 347, 353, 372, 376, 503, 510, 516, 517, 532, 532, 553, 557, 583, 602, 649, 656, 770, 774, 967, 992, 1001, 1050, 1064, 1110, 1166, 1179, 1654, 1679, 1691, 1692, 3130, 3134, 3169, 3172, 3275, 3304], "q = (0, 0, 1/2)": [50, 66, 71, 88, 95, 99, 106, 110, 112, 125, 138, 148, 195, 210, 225, 241, 281, 292, 357, 360, 380, 387, 503, 505, 514, 518, 525, 528, 555, 559, 600, 620, 650, 660, 773, 774, 974, 982, 1043, 1043, 1048, 1097, 1166, 1167, 1665, 1671, 1691, 1701, 3142, 3144, 3207, 3224, 3268, 3278], "q = (1/2, 0, 1/2)": [50, 69, 84, 92, 95, 103, 105, 122, 132, 140, 149, 161, 186, 204, 224, 238, 261, 281, 346, 356, 371, 375, 504, 504, 514, 516, 531, 534, 555, 561, 595, 605, 648, 656, 772, 773, 962, 979, 1025, 1046, 1089, 1100, 1161, 1182, 1666, 1667, 1685, 1690, 3124, 3134, 3175, 3187, 3283, 3284], "q = (0, 1/2, 1/2)": [52, 64, 78, 78, 98, 102, 111, 116, 120, 121, 142, 145, 200, 200, 213, 243, 282, 299, 361, 361, 379, 383, 501, 506, 512, 516, 526, 526, 558, 560, 602, 618, 646, 657, 772, 773, 960, 971, 1032, 1059, 1087, 1099, 1130, 1174, 1665, 1672, 1696, 1699, 3132, 3151, 3170, 3178, 3297, 3302], "q = (1/2, 0, 0)": [54, 73, 78, 80, 92, 95, 105, 121, 132, 133, 147, 151, 190, 209, 211, 252, 259, 282, 346, 353, 368, 379, 499, 507, 510, 514, 528, 535, 559, 571, 588, 628, 633, 665, 773, 773, 978, 979, 1009, 1026, 1086, 1093, 1161, 1204, 1654, 1674, 1687, 1688, 3104, 3108, 3175, 3216, 3284, 3287], "q = (1/2, 1/2, 0)": [57, 59, 73, 78, 93, 100, 102, 110, 127, 139, 141, 148, 203, 204, 218, 249, 258, 267, 346, 352, 373, 376, 497, 512, 515, 515, 533, 533, 554, 568, 594, 602, 630, 668, 771, 775, 960, 996, 1014, 1016, 1076, 1089, 1182, 1192, 1656, 1670, 1690, 1691, 3104, 3108, 3188, 3190, 3278, 3297], "q = (0, 1/2, 0)": [61, 66, 76, 84, 85, 92, 96, 100, 116, 119, 140, 151, 190, 203, 213, 256, 259, 277, 361, 362, 378, 379, 494, 504, 514, 518, 526, 533, 561, 570, 602, 622, 630, 658, 773, 774, 975, 984, 1020, 1029, 1072, 1132, 1152, 1171, 1651, 1677, 1696, 1696, 3100, 3110, 3169, 3193, 3284, 3306]}, "dispersion_cm-1": {"(ζ, 0, 0)": {"ζ = 0": [0, 0, 0, 85, 94, 105, 107, 116, 120, 124, 141, 143, 192, 193, 225, 253, 262, 302, 357, 362, 372, 383, 493, 510, 511, 519, 526, 533, 561, 568, 596, 624, 655, 658, 772, 776, 970, 984, 1000, 1034, 1072, 1092, 1166, 1204, 1657, 1668, 1694, 1701, 3101, 3112, 3167, 3244, 3277, 3288], "ζ = 1/4*": [40, 50, 71, 74, 90, 97, 102, 120, 124, 136, 142, 145, 192, 201, 217, 253, 260, 293, 352, 358, 370, 381, 494, 507, 514, 518, 527, 534, 559, 569, 592, 627, 642, 662, 772, 775, 973, 983, 1002, 1038, 1071, 1095, 1161, 1206, 1655, 1671, 1691, 1695, 3102, 3111, 3170, 3230, 3280, 3289], "ζ = 1/2": [54, 73, 78, 80, 92, 95, 105, 121, 132, 133, 147, 151, 190, 209, 211, 252, 259, 282, 346, 353, 368, 379, 499, 507, 510, 514, 528, 535, 559, 571, 588, 628, 633, 665, 773, 773, 978, 979, 1009, 1026, 1086, 1093, 1161, 1204, 1654, 1674, 1687, 1688, 3104, 3108, 3175, 3216, 3284, 3287]}, "(0, ζ, 0)": {"ζ = 0": [0, 0, 0, 86, 94, 98, 105, 116, 120, 124, 141, 142, 193, 196, 225, 250, 262, 287, 357, 362, 372, 383, 493, 510, 510, 519, 526, 533, 561, 568, 596, 622, 640, 658, 770, 776, 970, 983, 1015, 1034, 1072, 1140, 1160, 1166, 1656, 1668, 1694, 1702, 3099, 3112, 3167, 3201, 3277, 3307], "ζ = 1/4*": [38, 39, 51, 84, 92, 96, 105, 109, 116, 121, 139, 148, 191, 200, 219, 253, 260, 282, 358, 362, 374, 382, 494, 506, 513, 518, 526, 533, 561, 569, 599, 622, 635, 658, 771, 775, 972, 984, 1015, 1033, 1072, 1136, 1155, 1170, 1653, 1673, 1694, 1700, 3100, 3111, 3168, 3197, 3281, 3307], "ζ = 1/2": [61, 66, 76, 84, 85, 92, 96, 100, 116, 119, 140, 151, 190, 203, 213, 256, 259, 277, 361, 362, 378, 379, 494, 504, 514, 518, 526, 533, 561, 570, 602, 622, 630, 658, 773, 774, 975, 984, 1020, 1029, 1072, 1132, 1152, 1171, 1651, 1677, 1696, 1696, 3100, 3110, 3169, 3193, 3284, 3306]}, "(0, 0, ζ)": {"ζ = 0": [0, 0, 0, 84, 94, 99, 105, 116, 120, 124, 141, 143, 187, 193, 225, 262, 262, 309, 362, 369, 372, 382, 493, 510, 515, 519, 526, 533, 561, 568, 596, 621, 647, 658, 771, 776, 970, 976, 1034, 1036, 1072, 1090, 1166, 1177, 1661, 1668, 1694, 1701, 3112, 3167, 3190, 3239, 3268, 3277], "ζ = 1/4*": [33, 40, 62, 83, 95, 96, 108, 112, 119, 129, 134, 146, 189, 200, 225, 250, 271, 305, 361, 362, 378, 384, 495, 511, 513, 519, 525, 532, 556, 564, 598, 620, 649, 659, 772, 776, 972, 980, 1033, 1041, 1064, 1094, 1163, 1174, 1663, 1670, 1693, 1701, 3122, 3159, 3197, 3233, 3268, 3277], "ζ = 1/2": [50, 66, 71, 88, 95, 99, 106, 110, 112, 125, 138, 148, 195, 210, 225, 241, 281, 292, 357, 360, 380, 387, 503, 505, 514, 518, 525, 528, 555, 559, 600, 620, 650, 660, 773, 774, 974, 982, 1043, 1043, 1048, 1097, 1166, 1167, 1665, 1671, 1691, 1701, 3142, 3144, 3207, 3224, 3268, 3278]}}, "density_of_states": {"bin_width_cm-1": 200, "percent_of_modes": [24, 16, 17, 9, 4, 11, 0, 0, 7, 0, 0, 0, 0, 0, 0, 7, 5]}, "mean_frequency_cm-1": 867, "mean_frequency_by_element_cm-1": {"H": 1668, "B": 902, "O": 477, "F": 355}, "debye_temperature_of_the_mean_frequency_K": 1663, "widest_gap_cm-1": 1390, "branch_groups": [{"branches": 12, "range_cm-1": [0, 161], "kinetic_energy_percent": {"F": 82, "O": 11}}, {"branches": 3, "range_cm-1": [186, 225], "kinetic_energy_percent": {"O": 60, "F": 28}}, {"branches": 3, "range_cm-1": [238, 323], "kinetic_energy_percent": {"O": 63, "F": 25, "H": 11}}, {"branches": 4, "range_cm-1": [345, 387], "kinetic_energy_percent": {"F": 95}}, {"branches": 6, "range_cm-1": [493, 537], "kinetic_energy_percent": {"F": 79, "H": 14}}, {"branches": 2, "range_cm-1": [551, 571], "kinetic_energy_percent": {"H": 62, "F": 34}}, {"branches": 4, "range_cm-1": [583, 674], "kinetic_energy_percent": {"H": 92}}, {"branches": 2, "range_cm-1": [770, 777], "kinetic_energy_percent": {"F": 98}}, {"branches": 8, "range_cm-1": [959, 1226], "kinetic_energy_percent": {"B": 59, "H": 23, "F": 15}}, {"branches": 4, "range_cm-1": [1651, 1709], "kinetic_energy_percent": {"H": 95}}, {"branches": 4, "range_cm-1": [3099, 3246], "kinetic_energy_percent": {"H": 92}}, {"branches": 2, "range_cm-1": [3268, 3341], "kinetic_energy_percent": {"H": 96}}], "zero_point_energy_meV_per_atom": 161.2, "vibrational_free_energy_meV_per_atom": {"50 K": 161, "100 K": 159, "200 K": 151, "298 K": 138, "600 K": 72, "1000 K": -60}, "vibrational_entropy_J_per_K_mol_atoms": {"50 K": 1.7, "100 K": 4.8, "200 K": 10.5, "298 K": 15.3, "600 K": 26.4, "1000 K": 36.4}, "isochoric_heat_capacity_J_per_K_mol_atoms": {"50 K": 3.1, "100 K": 6.2, "200 K": 10.4, "298 K": 13.4, "600 K": 18.3, "1000 K": 21.0}, "isochoric_specific_heat_at_298_K_J_per_g_K": 1.14, "mean_on_site_force_constant_N_per_m": {"H": 239, "B": 596, "O": 759, "F": 226}, "rms_displacement_along_one_axis_at_298_K_Å": null, "rms_displacement_along_one_axis_at_0_K_Å": null, "rms_displacement_by_axis_at_298_K_Å": null}, "structure": {"cell": {"a": 4.369, "b": 5.927, "c": 6.164, "alpha": 79.58, "beta": 80.3, "gamma": 85.17}, "sites": [["H", "2i", 0.0395, 0.3388, 0.2979], ["H", "2i", 0.1356, 0.8092, 0.8395], ["H", "2i", 0.2482, 0.8186, 0.5699], ["B", "2i", 0.4377, 0.7099, 0.2018], ["O", "2i", 0.0674, 0.8047, 0.6935], ["F", "2i", 0.2599, 0.5307, 0.3328], ["F", "2i", 0.2592, 0.8452, 0.0524], ["F", "2i", 0.2916, 0.3776, 0.9091], ["F", "2i", 0.5022, 0.848, 0.3525]], "relaxed_in": "r²SCAN+rVV10", "starting_structure": "a measured one from the Crystallography Open Database"}, "ground_state": {"method": "r²SCAN+rVV10", "program": "dft", "energy_above_hull_meV_per_atom": 0, "magnetic_order": "none"}, "notes_on_the_results": {"notes": ["No mode is imaginary at the wavevectors that were calculated. Between them the interpolation dips to 12i cm⁻¹ in a few modes, which is probably its own error. Calculated directly at q = (1/8, 1/8, 0), where it gave 10i, the lowest mode is 18 cm⁻¹.", "The zone's boundary is listed only where a wave doubles the cell. The softest mode there has 83% of its kinetic energy on F and 11% on O. F moves furthest.", "The displacements are unsettled and may be far off, and the sums at 50 to 200 K are less sure than the rest, since they rest on the longest waves, which the interpolation makes too soft.", "The remaining notes are on the crystal's structure and ground state.", "Its volume ends 13% smaller and its cell's a ends 8% shorter than in the measured structure from which it began. The calculation leaves out thermal and zero-point expansion."]}, "run_times": {"this_property": ["r²SCAN+rVV10 single point, 55 runs (18 atoms, 64 k-points): 14 to 26 s each on 4 vCPUs (Intel Xeon), summing to 17 min.", "r²SCAN+rVV10 single point, 217 runs: from 6 s (36 atoms, 32 k-points) to 58 s (144 atoms, 12 k-points) on 16 vCPUs, summing to 51 min.", "r²SCAN DFPT permittivity and Born charges with their ground state (18 atoms, 64 k-points, further k-points of its own for the field's response): 10 s on 16 vCPUs (Intel Xeon).", "phonopy, phonon spectrum and thermal properties from given force constants (18 atoms): 12 s on 4 vCPUs (AMD EPYC).", "phonopy, phonon density of states from given force constants (18 atoms): 6 s on 4 vCPUs (AMD EPYC).", "phonopy, phonon dispersion from given force constants (18 atoms): 2 s on 4 vCPUs (AMD EPYC).", "Together these used 15 vCPU-hours."]}}